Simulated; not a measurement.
{"formula": "Cu2BeSiSe4", "space_group": "I-42m", "property": "point defect", "of": {"defect": "Cu on Be's site"}, "method": {"name": "HSE06 supercell at one k-point, with the atoms held where r²SCAN left them after a search in PBEsol, and corrected for its size", "program": "VASP 6.6.1, with our DFT code for the band gap and the permittivities, and pydefect 0.10.1 for the correction"}, "notes": ["Charges from +1 to −3 were calculated, in a supercell of 48 atoms whose images lie 10.1 Å apart. There, at one mean-value k-point, away from Γ, VASP relaxed 15 defect structures with PBEsol, and then, with r²SCAN, the best at each charge that the defect held. A relaxation stops, often at its first step in the second functional, once it is predicted to gain under 4 meV more in the first or 8 meV in the second, and that gain is counted. One that runs out of steps may have up to 50 meV left. The size correction (after Kumagai and Oba) uses a static permittivity of 9.5 to 10.0 by axis.", "Where Cu has a partly filled d or f shell, its levels are less sure, since its structures and spins come from semilocal functionals, and a hybrid too can misplace such a shell.", "Only the nearest neighbours are listed, so longer bonds may be left out.", "The remaining notes are on the crystal's structure and ground state.", "Another structure of this formula, one from our own calculations in space group I-4, lies 34 meV per atom below the crystal.", "r²SCAN puts Cu's and Ag's filled d levels too high, so such a compound's gap is typically 0.6 to 1.1 eV too narrow, and can close."], "caution": "Some of these results are doubtful; see the notes after them.", "structure": {"cell": {"a": 5.312, "c": 11.176}, "sites": [["Cu", "4d", 0, 0.5, 0.25], ["Be", "2a", 0, 0, 0], ["Si", "2b", 0, 0, 0.5], ["Se", "8i", 0.247, 0.247, 0.1187]], "relaxed_in": "r²SCAN", "starting_structure": "a calculated one, made by putting other elements into a structure from the Materials Project or the Crystallography Open Database and relaxing it with the learned potential PET-OMat"}, "values": {"host_band_gap_eV": 1.7, "stable_charges": [0, -1], "transition_levels": [{"charges": "0/-1", "above_valence_band_eV": null, "below_conduction_band_eV": null}]}, "ground_state": {"method": "r²SCAN", "program": "our DFT code", "energy_above_hull_meV_per_atom": 37, "magnetic_order": "none"}, "notes_on_the_results": {"notes": ["VASP then ran HSE06 on three of the defect's structures and on the perfect cell, with the atoms held. Those are the states that were stable in r²SCAN or might become so, with any other spin that lay lowest in PBEsol but that neither of the two could hold, and the hybrid hasn't tested any other charge. The valence-band top is the perfect cell's highest level, moved by r²SCAN's step from its k-point to the true top, and the gap of 1.7 eV is HSE06's by our DFT code.", "A carrier is widely spread in the hybrid. In so small a cell its exchange with itself and the size correction then make its level too deep, so that isn't settled. In our tests such acceptors came out 0.15 to 0.35 eV deeper than measured.", "As the Fermi level rises through the gap, the defect's charge goes from 0 to −1. (0/−1) isn't settled, and came out 0.27 eV above the valence-band top and 1.44 eV below the conduction-band bottom. No positive state was found to be stable in the gap (though the crossing (+1/0) lies only 0.08 eV inside the valence band).", "Counting from the valence-band top, the study from r²SCAN's energies, in the same gap, has (0/−1) at 0.13 eV.", "At a charge of −1, it has 4 Se at 2.41 Å, where Be had 4 Se at 2.28 Å. At a charge of 0, with one unpaired electron, it has 4 Se at 2.40 Å, where Be had 4 Se at 2.28 Å.", "At a charge of 0 a carrier has a wide orbital, which in so small a cell gains up to 0.14 eV too much by exchange with itself, so it may be bound that much less."], "on_the_method": {"known_error": "This sort of defect wasn't checked systematically, but donors' levels deeper than 0.1 eV were 0.3 eV from measured ones on average, and anion vacancies' 0.5 eV."}}, "run_times": {"this_property": ["Our DFT code, r²SCAN single point (8 atoms, 75 k-points): 9 s on 4 vCPUs (AMD EPYC).", "Our DFT code, HSE06 single point with band energies (8 atoms, 5×5×5 k-mesh, bands at 5 k-points): 1.8 min on 16 vCPUs (AMD EPYC).", "Our DFT code, r²SCAN single point with band energies (8 atoms, 147 k-points, bands at 4 k-points): 9 s on 4 vCPUs (AMD EPYC).", "Our DFT code, r²SCAN DFPT Γ-point phonons, permittivity and Born charges with their ground state (8 atoms, 147 k-points, 9×9×9 k-mesh for the density and further k-points of its own for the field's response): 55 s on 16 vCPUs (AMD EPYC).", "pydefect, finite-size charge corrections, 18 runs: 1 to 2 s each on 4 vCPUs, summing to 35 s.", "Its runs, timed or not, include those on the perfect crystal, and the semilocal search for the defect's structures."]}}